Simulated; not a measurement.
{"material": "amorphous SiO₂/largely crystalline HfO₂ with an oxide layer of 50% In and 50% Li", "family": "dipole layers between amorphous silica and largely crystalline hafnia", "design": {"dopant": "Li", "codopant": "In", "share": 50}, "added_cations_1e14_per_cm2": {"In": 3.63, "Li": 3.63}, "method": "Learned potentials made this structure. NEP89 quenched the two films, and PET-MAD relaxed them, and then, with every mass set to 25 u, melted the middle of the stack at 5000 K, held it at 3200 K for 4.5 ps, cooled it to 1400 K in 9 ps and then to 100 K, and relaxed it. r²SCAN at 500 eV (PAW, Γ point, dipole correction) then relaxed it for up to 12 steps, towards 0.12 eV/Å. Atoms tagged 0 stayed where the potentials put them, and those tagged 2 moved as one body. The undoped stacks' and crystalline oxides' values were calculated beforehand in the DFT code, with the same PAW files. A threshold shift is the vacuum step of a blank, which is the same stack with a layer of HfO₂, less this stack's.", "check_against_measurements": "This method missed its check: for six elements, differences between mean shifts were 0.32 V off, where 0.25 was allowed and predicting no change gives 0.44. That supports a large change's direction, and not its size. The other quantities are unchecked. No measured shift was compared for In. No measured shift was compared for Li.", "limits": "There is no silicon channel, gate metal or fixed charge, and the layer was put at the interface by hand. The potentials have no explicit long-range electrostatics. PET-MAD's energies favour large dipoles more than r²SCAN's do, so it probably exaggerates differences between layers. The slab's free faces can set its gap. The melt's height is fixed by an assumed volume for each oxide, which the added thickness mostly repeats.", "note": "This is one small glass. Its step scatters from glass to glass by 0.6 to 1.2 V, depending on the layer, so only the mean of many is a prediction. A state's shares are as the DFT code divides it among the atoms, and another division would give other shares.", "zero_of_the_shifts": "The blank only adds HfO₂ to HfO₂, which should shift nothing, yet its vacuum step lies 0.26 ± 0.05 V from that of the stack with no layer, for an unknown cause. So the zero of these shifts is unsure by about that much, and those from the blank were mostly more negative than the measured ones.", "threshold_shift_of_all_cells_V": {"mean": -0.662, "standard_error": 0.074, "cells": 127, "mean_from_the_stack_with_no_layer": -0.394}, "r2SCAN": {"vacuum_step_hafnia_less_silica_eV": 0.903, "slab_gap_eV": 3.032, "highest_filled_state_shares": {"Si": 0.0, "O": 0.95, "Hf": 0.05, "Li": 0.0, "In": 0.0}, "lowest_empty_state_shares": {"Si": 0.06, "O": 0.56, "Hf": 0.03, "Li": 0.01, "In": 0.33}, "threshold_shift_V": -1.299, "largest_force_left_eV_per_angstrom": 0.062, "dopants": {"In": {"effective_coordination_number": 4.77, "oxygen_bond_angstrom": 2.125, "share_of_its_oxygens_on_Si": 0.71, "share_of_its_oxygens_on_Hf": 0.47}, "Li": {"effective_coordination_number": 3.84, "oxygen_bond_angstrom": 2.01, "share_of_its_oxygens_on_Si": 0.62, "share_of_its_oxygens_on_Hf": 0.69}}, "Si_O_Si_bridges": 36, "oxygens_on_one_Si": 24, "O_O_bonds": 0}, "structure_from_the_learned_potentials": {"cell_angstrom": [10.5, 10.5, 29.0], "elements": "Si O O Si Si Si Si O O Si Si O Si O O O O O O Si O O Si O O O O Si O Si O Si O O O O O O Si O O O Si O Si O Si Si O Si O Si Si O O Si O O O O O O O Si O Si O O O O O O O O O O Hf O O O O O O Hf Hf O Hf Hf Hf Hf O Hf O O Hf Hf Hf O O O O O O Hf Hf O O O O O O O Hf O O Hf O O O O O Hf O Hf O O O O O O O Hf O Hf O Hf Hf O O O Hf O Hf Hf O Li In Li Li O O O O In O Li O In In O", "tags": "1110011111001010100011011001101010001010101110000111001010011011011101011112112112111111121112112111212211211121221112212111221212211211211122111111111111111111", "positions_angstrom": [[0.72, 10.478, 12.922], [9.039, 1.181, 16.515], [3.588, 7.849, 11.393], [3.596, 3.694, 6.512], [5.059, 10.08, 8.332], [6.246, 9.602, 15.152], [6.075, 3.823, 11.692], [0.076, 0.272, 14.402], [4.524, 10.316, 12.226], [2.198, 7.035, 11.357], [6.963, 6.134, 8.1], [6.933, 4.547, 8.39], [9.162, 10.207, 10.695], [4.485, 0.013, 5.122], [5.456, 8.3, 14.655], [4.47, 0.942, 7.636], [8.075, 0.812, 11.022], [0.477, 1.61, 7.779], [4.698, 9.013, 7.184], [1.615, 8.083, 6.971], [1.711, 6.444, 12.806], [10.264, 5.774, 9.258], [4.222, 6.594, 6.465], [0.412, 4.134, 11.393], [7.44, 3.659, 10.781], [10.227, 4.294, 7.121], [6.672, 10.283, 8.499], [4.586, 9.078, 11.165], [4.249, 4.893, 16.529], [5.058, 1.201, 6.119], [9.639, 5.639, 13.13], [3.952, 9.093, 5.721], [10.274, 0.242, 9.661], [4.401, 7.62, 5.184], [2.312, 8.982, 5.762], [0.42, 6.954, 6.899], [0.383, 7.516, 14.723], [8.428, 6.353, 7.397], [4.324, 3.231, 9.586], [5.656, 6.439, 7.208], [9.921, 9.804, 12.113], [4.059, 3.789, 8.06], [3.896, 1.286, 15.525], [3.225, 2.346, 10.389], [7.097, 3.196, 9.245], [4.502, 2.638, 5.668], [7.608, 0.792, 7.6], [0.862, 3.185, 7.596], [8.03, 2.126, 8.471], [7.496, 7.864, 10.726], [1.064, 4.125, 14.14], [0.91, 4.929, 10.054], [9.959, 5.845, 7.638], [2.048, 3.235, 6.496], [8.532, 8.89, 10.015], [10.395, 0.1, 8.033], [6.945, 6.892, 9.553], [1.39, 3.783, 9.023], [3.802, 5.15, 5.864], [4.319, 9.689, 9.692], [7.342, 9.204, 16.267], [8.996, 0.065, 7.171], [10.49, 9.199, 16.683], [7.567, 5.709, 17.033], [0.916, 9.347, 7.772], [10.375, 4.217, 12.964], [5.703, 2.372, 9.37], [6.169, 8.688, 11.279], [6.688, 1.162, 6.284], [2.265, 5.772, 10.34], [2.917, 7.122, 7.38], [8.28, 7.387, 12.051], [3.682, 7.674, 20.481], [1.414, 3.585, 19.236], [4.831, 8.214, 17.658], [6.732, 0.309, 23.878], [4.698, 6.904, 15.859], [3.85, 5.845, 14.344], [8.662, 6.085, 22.238], [1.453, 1.189, 12.171], [3.758, 0.032, 19.801], [9.926, 4.045, 21.497], [6.3, 3.023, 16.49], [7.62, 2.121, 17.695], [10.322, 7.546, 12.732], [4.187, 2.438, 14.395], [4.223, 10.208, 17.985], [5.087, 6.902, 19.409], [0.146, 2.409, 20.576], [5.26, 5.886, 22.748], [10.232, 5.642, 18.986], [5.632, 2.243, 20.92], [0.879, 5.676, 16.702], [3.573, 9.477, 22.706], [1.616, 9.251, 15.39], [10.299, 6.012, 20.969], [7.599, 7.664, 21.532], [4.031, 2.674, 19.582], [6.46, 0.388, 18.13], [8.601, 4.406, 17.057], [6.644, 4.887, 23.722], [0.863, 2.317, 16.835], [0.364, 7.586, 22.002], [5.492, 9.928, 22.688], [10.46, 7.306, 17.802], [6.555, 8.376, 19.759], [7.406, 2.752, 21.788], [6.174, 6.168, 20.967], [8.417, 7.101, 17.426], [3.947, 5.217, 19.153], [1.984, 2.548, 21.623], [2.308, 10.138, 17.252], [2.736, 0.62, 21.45], [6.058, 7.956, 22.858], [2.695, 0.483, 14.811], [7.568, 9.175, 18.277], [6.329, 5.585, 18.106], [6.378, 0.341, 21.071], [4.618, 4.172, 21.725], [9.185, 10.127, 18.94], [3.506, 6.617, 23.25], [2.933, 4.17, 20.66], [9.435, 2.955, 13.36], [1.85, 5.975, 14.81], [8.541, 9.343, 22.149], [9.885, 0.877, 21.593], [0.799, 8.362, 19.184], [8.897, 2.472, 23.827], [2.762, 7.653, 15.827], [1.833, 5.711, 21.215], [4.453, 1.363, 22.274], [0.092, 4.056, 17.79], [9.473, 2.507, 18.824], [8.174, 1.001, 22.708], [0.825, 7.805, 10.999], [10.218, 9.306, 20.818], [8.299, 4.128, 22.923], [1.164, 0.854, 19.554], [9.065, 7.638, 20.096], [6.546, 3.0, 19.156], [2.456, 7.744, 22.006], [1.451, 9.675, 21.754], [0.253, 0.434, 17.819], [4.957, 3.774, 18.051], [5.078, 0.122, 15.77], [1.336, 1.972, 10.353], [6.579, 0.542, 12.291], [7.709, 5.951, 13.358], [2.499, 2.095, 18.491], [3.86, 1.816, 17.086], [6.734, 5.902, 15.606], [5.568, 2.337, 12.192], [6.333, 4.678, 13.023], [5.379, 4.173, 14.823], [1.565, 9.148, 13.242], [8.864, 10.114, 15.392], [7.168, 10.388, 14.085], [10.296, 2.236, 15.045], [3.491, 1.673, 12.412], [4.878, 4.363, 10.685]]}, "structure_after_r2SCAN": {"cell_angstrom": [10.5, 10.5, 29.0], "elements": "Si O O Si Si Si Si O O Si Si O Si O O O O O O Si O O Si O O O O Si O Si O Si O O O O O O Si O O O Si O Si O Si Si O Si O Si Si O O Si O O O O O O O Si O Si O O O O O O O O O O Hf O O O O O O Hf Hf O Hf Hf Hf Hf O Hf O O Hf Hf Hf O O O O O O Hf Hf O O O O O O O Hf O O Hf O O O O O Hf O Hf O O O O O O O Hf O Hf O Hf Hf O O O Hf O Hf Hf O Li In Li Li O O O O In O Li O In In O", "tags": "1110011111001010100011011001101010001010101110000111001010011011011101011112112112111111121112112111212211211121221112212111221212211211211122111111111111111111", "positions_angstrom": [[0.66, 10.574, 12.885], [8.88, 1.329, 16.453], [3.564, 7.896, 11.393], [3.596, 3.694, 6.512], [5.059, 10.08, 8.332], [6.146, 9.784, 15.094], [6.069, 3.891, 11.683], [0.004, 0.382, 14.355], [4.483, 10.4, 12.177], [2.166, 7.095, 11.341], [6.963, 6.134, 8.1], [6.933, 4.547, 8.39], [9.124, 10.235, 10.666], [4.485, 0.013, 5.122], [5.326, 8.506, 14.58], [4.47, 0.942, 7.636], [8.04, 0.85, 10.956], [0.477, 1.61, 7.779], [4.698, 9.013, 7.184], [1.615, 8.083, 6.971], [1.661, 6.529, 12.786], [10.266, 5.778, 9.249], [4.222, 6.594, 6.465], [0.429, 4.174, 11.384], [7.437, 3.68, 10.78], [10.227, 4.294, 7.121], [6.672, 10.283, 8.499], [4.547, 9.132, 11.16], [4.058, 5.065, 16.434], [5.058, 1.201, 6.119], [9.611, 5.727, 13.052], [3.952, 9.093, 5.721], [10.259, 0.244, 9.647], [4.401, 7.62, 5.184], [2.312, 8.982, 5.762], [0.42, 6.954, 6.899], [0.311, 7.627, 14.674], [8.428, 6.353, 7.397], [4.33, 3.257, 9.594], [5.656, 6.439, 7.208], [9.87, 9.861, 12.088], [4.059, 3.789, 8.06], [3.796, 1.464, 15.465], [3.222, 2.404, 10.406], [7.096, 3.197, 9.253], [4.502, 2.638, 5.668], [7.608, 0.792, 7.6], [0.862, 3.185, 7.596], [8.03, 2.126, 8.471], [7.455, 7.909, 10.707], [1.007, 4.236, 14.134], [0.922, 4.954, 10.047], [9.959, 5.845, 7.638], [2.048, 3.235, 6.496], [8.508, 8.913, 9.986], [10.395, 0.1, 8.033], [6.931, 6.908, 9.541], [1.39, 3.783, 9.023], [3.802, 5.15, 5.864], [4.283, 9.706, 9.669], [7.2, 9.367, 16.235], [8.996, 0.065, 7.171], [10.359, 9.344, 16.614], [7.416, 5.91, 16.968], [0.916, 9.347, 7.772], [10.349, 4.304, 12.941], [5.699, 2.376, 9.382], [6.132, 8.748, 11.235], [6.688, 1.162, 6.284], [2.259, 5.821, 10.328], [2.917, 7.122, 7.38], [8.22, 7.473, 12.049], [3.462, 7.874, 20.406], [1.205, 3.783, 19.171], [4.674, 8.403, 17.579], [6.496, 0.523, 23.803], [4.632, 7.106, 15.804], [3.806, 6.045, 14.255], [8.426, 6.3, 22.162], [1.381, 1.279, 12.116], [3.572, 0.241, 19.732], [9.69, 4.259, 21.421], [6.147, 3.211, 16.422], [7.437, 2.276, 17.638], [10.285, 7.639, 12.698], [4.044, 2.635, 14.349], [4.102, 10.41, 17.947], [4.865, 7.108, 19.344], [-0.085, 2.627, 20.512], [5.023, 6.1, 22.672], [10.018, 5.821, 18.91], [5.392, 2.463, 20.855], [0.768, 5.833, 16.668], [3.336, 9.691, 22.63], [1.526, 9.388, 15.356], [10.063, 6.226, 20.895], [7.362, 7.878, 21.456], [3.813, 2.888, 19.5], [6.301, 0.542, 18.075], [8.443, 4.618, 16.971], [6.408, 5.101, 23.646], [0.709, 2.47, 16.807], [0.128, 7.801, 21.926], [5.256, 10.142, 22.612], [10.328, 7.471, 17.743], [6.324, 8.588, 19.697], [7.17, 2.966, 21.713], [5.946, 6.372, 20.885], [8.265, 7.29, 17.373], [3.751, 5.415, 19.075], [1.748, 2.763, 21.547], [2.174, 10.31, 17.18], [2.5, 0.835, 21.375], [5.821, 8.17, 22.782], [2.636, 0.619, 14.72], [7.422, 9.316, 18.248], [6.141, 5.801, 18.004], [6.141, 0.555, 20.995], [4.382, 4.387, 21.649], [9.024, 10.314, 18.876], [3.269, 6.831, 23.174], [2.701, 4.39, 20.583], [9.378, 3.06, 13.305], [1.814, 6.091, 14.808], [8.304, 9.557, 22.074], [9.648, 1.091, 21.518], [0.615, 8.512, 19.15], [8.66, 2.687, 23.752], [2.666, 7.793, 15.782], [1.596, 5.926, 21.14], [4.216, 1.577, 22.199], [-0.088, 4.243, 17.716], [9.266, 2.708, 18.749], [7.938, 1.216, 22.633], [0.805, 7.869, 10.954], [9.985, 9.524, 20.78], [8.062, 4.342, 22.847], [0.979, 1.063, 19.494], [8.825, 7.86, 20.012], [6.342, 3.171, 19.072], [2.219, 7.958, 21.93], [1.214, 9.89, 21.678], [0.107, 0.59, 17.767], [4.769, 3.974, 17.981], [5.009, 0.343, 15.684], [1.332, 2.08, 10.37], [6.533, 0.635, 12.224], [7.672, 6.055, 13.354], [2.296, 2.3, 18.398], [3.726, 1.986, 17.022], [6.62, 6.104, 15.525], [5.536, 2.427, 12.209], [6.303, 4.792, 12.981], [5.257, 4.366, 14.757], [1.526, 9.259, 13.201], [8.771, 10.2, 15.363], [7.118, 10.511, 14.027], [10.156, 2.335, 15.018], [3.424, 1.743, 12.443], [4.895, 4.419, 10.641]]}, "run_times": ["melt and quench of 2 cells with the learned potential PET-MAD, 64 runs (160 atoms): 4,083 to 8,524 s each on 4 vCPUs (AMD EPYC).", "r²SCAN relaxation, 127 runs (160 atoms): 105 to 904 s each on 16 vCPUs (AMD EPYC, Intel Xeon).", "HSE06 single point, 4 runs (160 atoms): 442 to 1,433 s each on 16 vCPUs (AMD EPYC, Intel Xeon)."]}